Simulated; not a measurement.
{"formula": "Y8CAs3Se3", "space_group": "R-3m", "property": "Bader charges", "method": {"name": "r²SCAN+rVV10, with Bader's analysis of the density", "program": "our DFT code", "known_error": "In our tests on over 100 crystals, our DFT code's and VASP's mean charges of an element differed by 0.01 e in the median, and by about 0.3 e at most, in perchlorates, where our DFT code's match a calculation with all the electrons."}, "notes": ["Sites are numbered by element in the order of the structure's list, and are given only where an element's atoms differ by 0.05 e or more.", "A Bader charge is not an oxidation state: in a salt it's usually smaller, and in an alloy it also counts how the atoms share the space.", "Our own script averages the atoms' charges, and gives any maximum of the density on a bond between two like atoms of a non-metal or metalloid to those atoms.", "Electrons between the atoms, as in an electride, count as an atom's unless the density has a maximum there."], "values": {"mean_charges_e": {"Y": 1.67, "C": -2.38, "As": -2.03, "Se": -1.62}, "charges_of_unlike_sites_e": {"Y1": 1.77, "Y2": 1.63}, "mean_basin_volumes_Å3": {"Y": 18.3, "C": 22.6, "As": 34.1, "Se": 32.9}}, "structure": {"cell": {"a": 8.068, "c": 19.684}, "sites": [["Y", "6c", 0, 0, 0.2461], ["Y", "18h", 0.1487, 0.8513, 0.0768], ["C", "3a", 0, 0, 0], ["As", "9d", 0.5, 0, 0.5], ["Se", "9e", 0.5, 0, 0]], "relaxed_in": "r²SCAN+rVV10", "starting_structure": "a calculated one from the Alexandria database"}, "ground_state": {"method": "r²SCAN+rVV10", "program": "our DFT code", "energy_above_hull_meV_per_atom": 67, "magnetic_order": "none"}, "run_times": {"this_property": ["Our DFT code, r²SCAN+rVV10 single point with Bader charges (15 atoms, 6×6×6 k-mesh): 21 s on 16 vCPUs (Intel Xeon)."]}}